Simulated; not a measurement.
{"formula": "Rb3CuS2", "space_group": "R-3c", "property": "Bader charges", "method": {"name": "r²SCAN+rVV10, with Bader's analysis of the density", "program": "our DFT code", "known_error": "In our tests on over 100 crystals, our DFT code's and VASP's mean charges of an element differed by 0.01 e in the median, and by about 0.3 e at most, in perchlorates, where our DFT code's match a calculation with all the electrons."}, "notes": ["A Bader charge is not an oxidation state: in a salt it's usually smaller, and in an alloy it also counts how the atoms share the space.", "Our own script averages the atoms' charges, and gives any maximum of the density on a bond between two like atoms of a non-metal or metalloid to those atoms.", "The remaining notes are on the crystal's structure and ground state.", "r²SCAN+rVV10 puts Cu's and Ag's filled d levels too high, so such a compound's gap is typically 0.6 to 1.1 eV too narrow, and can close."], "caution": "The crystal's structure or ground state is in some doubt; see the notes after the results.", "structure": {"cell": {"a": 8.961, "c": 17.361}, "sites": [["Rb", "18e", 0.2798, 0, 0.25], ["Cu", "6b", 0, 0, 0], ["S", "12c", 0, 0, 0.1221]], "relaxed_in": "r²SCAN+rVV10", "starting_structure": "a calculated one, made by putting other elements into a structure from the Materials Project or the Crystallography Open Database and relaxing it with the learned potential PET-OMat"}, "values": {"mean_charges_e": {"Rb": 0.78, "Cu": 0.17, "S": -1.26}, "mean_basin_volumes_Å3": {"Rb": 30.9, "Cu": 25.0, "S": 40.2}}, "ground_state": {"method": "r²SCAN+rVV10", "program": "our DFT code", "energy_above_hull_meV_per_atom": 0, "magnetic_order": "none"}, "notes_on_the_results": {"notes": ["The remaining notes are on the crystal's structure and ground state.", "Learned potentials relaxed some other structures of this formula and put them higher, and DFT didn't calculate them, so one may still be lower."]}, "run_times": {"this_property": ["Our DFT code, r²SCAN+rVV10 single point with Bader charges (12 atoms, 5×5×5 k-mesh): 34 s on 4 vCPUs (Intel Xeon)."]}}